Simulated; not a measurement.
{"formula": "Ti2Fe3Sn", "space_group": "P6_3/mmc", "property": "electric field gradients and quadrupole couplings", "method": {"name": "r²SCAN", "program": "dft", "known_error": "In our tests on 74 crystals, none a known magnet or with a U, 83 quadrupole couplings lay typically 10% from the measured ones, but small ones can be far off, and in four salts with nearly degenerate d orbitals Fe's Mössbauer splittings were mostly 1.6 to 3 times too large."}, "notes": ["The gradients are for atoms at rest. Vzz is the tensor's principal value of largest size. A coupling is the size of eQVzz/h, for the isotope's tabulated quadrupole moment Q (Stone, IAEA, INDC(NDS)-0833, 2021).", "Spin–orbit coupling is left out, which can move the gradients at and beside Sn. In our tests it moved some heavy elements' by next to nothing, and Bi's in Bi₂Se₃ by over half.", "The gradients are those of the magnetic state, whose order, uneven filling of the orbitals or slight distortion can give a site a gradient or an asymmetry that the structure's symmetry forbids. Where it makes a site's atoms differ, the largest is given. An NQR line leaves out the hyperfine field of that order, which would split it.", "The remaining notes are on the crystal's structure and ground state.", "r²SCAN puts the magnetic metals Cr, Fe and Co too low in energy beside many of their compounds, so one that has been made can seem unstable, most of all where that element is among its competing phases.", "r²SCAN can give a metal moments that are too large, or that the real one lacks, and can choose the wrong order."], "caution": "Some of these results are doubtful; see the notes after them.", "values": {"sites": {"Ti": {"Vzz_1e21_V_per_m2": -0.76, "asymmetry": 0.0, "Vzz_axis": "along c (towards a neighbouring Ti)", "isotope": "49Ti", "quadrupole_coupling_size_MHz": 4.52, "highest_NQR_line_MHz": 0.969}, "Fe": {"Vzz_1e21_V_per_m2": -6.43, "asymmetry": 0.33}, "Sn": {"Vzz_1e21_V_per_m2": -7.42, "asymmetry": 0.0}}}, "structure": {"cell": {"a": 4.953, "c": 8.426}, "sites": [["Ti", "4f", "1/3", "2/3", 0.0696], ["Fe", "6h", 0.8246, 0.6492, 0.25], ["Sn", "2a", 0, 0, 0]], "relaxed_in": "r²SCAN", "starting_structure": "a guess, made by putting other elements into a known structure and scaling its cell"}, "ground_state": {"method": "r²SCAN", "program": "dft", "energy_above_hull_meV_per_atom": 55, "magnetic_order": "ferrimagnetic"}, "notes_on_the_results": {"notes": ["At Fe and Sn, a coarser mesh of k-points may change the gradient by up to a quarter, or by 0.04 × 10²¹ V/m² where it is small."]}, "run_times": {"this_property": ["r²SCAN single point with electric field gradients, 2 runs (12 atoms, spin-polarised): 22 s (600 k-points) and 26 s (1,352 k-points) on 16 vCPUs (AMD EPYC)."]}}